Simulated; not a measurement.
{"formula": "Hf2Te3Se", "space_group": "P-3m1", "property": "plasma frequency and Fermi velocity", "method": {"name": "r²SCAN+rVV10", "program": "The DFT code and BoltzTraP2 26.3.1", "known_error": "In our tests on 28 metals, its plasma frequencies missed the measured ones by 13% in the median and were mostly too high, most of all in the magnets Fe and FeSn, at 1.7 and 2.6 times the measured."}, "notes": ["BoltzTraP2 interpolated the bands from 1442 irreducible k-points. The sums over the Fermi surface are at 300 K, without spin–orbit coupling. The plasma frequency is Drude's, unscreened. All electrons are taken to have one mean free path λ, which isn't calculated. Correlations that make electrons heavier are left out."], "caution": "Some of these results are doubtful; see the notes after them.", "values": {"plasma_frequency_eV": 0.79, "rms_fermi_velocity_1e5_m_per_s": 3.16, "resistivity_times_mean_free_path_1e-16_ohm_m2": 272, "lowest_plasma_frequency_eV": 0.36, "highest_plasma_frequency_eV": 0.94, "resistivity_times_mean_free_path_along_best_axis_1e-16_ohm_m2": 203, "resistivity_times_mean_free_path_along_worst_axis_1e-16_ohm_m2": 850}, "structure": {"cell": {"a": 7.824, "c": 6.712}, "sites": [["Hf", "1a", 0, 0, 0], ["Hf", "3e", 0.5, 0, 0], ["Te", "6i", 0.1666, 0.8334, 0.2654], ["Se", "2d", "1/3", "2/3", 0.7825]], "relaxed_in": "r²SCAN+rVV10", "starting_structure": "a calculated one from the Alexandria database"}, "ground_state": {"method": "r²SCAN+rVV10", "program": "dft", "energy_above_hull_meV_per_atom": 11, "magnetic_order": "none"}, "notes_on_the_results": {"notes": ["The plasma frequency is 0.94 eV in the ab plane and 0.36 along c, with a root mean square of 0.79. On their own k-mesh, these sums have 0.071 states per eV and atom at the Fermi level.", "The resistivity times λ is 203 × 10⁻¹⁶ Ω m² in the ab plane and 850 along c, with a harmonic mean of 272.", "In this method it has few carriers, whose number rests on a slight overlap of the bands, so these figures are only rough.", "The remaining notes are on the crystal's structure and ground state.", "The ground state's bands, in r²SCAN+rVV10, touch or overlap only slightly, and that functional can close a real gap.", "Spin–orbit coupling takes the ground state's density of states at the Fermi level from 0.07 to 0.11 per eV per atom."]}, "run_times": {"this_property": ["r²SCAN+rVV10 single point with band energies, 9 runs (12 atoms, 150 k-points): from 7 s (bands at 31 k-points) to 2.6 min (bands at 1,442 k-points) on 16 vCPUs (Intel Xeon), summing to 7.4 min.", "BoltzTraP2, band interpolation and Boltzmann transport, 5 runs (12 atoms, 6 bands): from 2 s (31 irreducible k-points) to 12 s (1,442 irreducible k-points) on 4 vCPUs (AMD EPYC), summing to 23 s.", "Together these used 2.0 vCPU-hours."]}}